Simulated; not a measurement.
{"formula": "MnTeSe", "space_group": "P3m1", "property": "one free layer's structure and bands, and the energy to peel it off the crystal", "method": {"name": "r²SCAN+rVV10", "program": "dft", "known_error": "Layers with moments or a Hubbard U are all but untested against measurement, and in our tests of r²SCAN+rVV10 on others its exfoliation energies lay within the wide scatter of measurements for three crystals and 35% under the one measurement for a fourth, and of gapless layers only graphene has been compared, whose work function it put 0.3 eV too low."}, "notes": ["Energies are for each Å² that the layer has in the crystal.", "The layer is polar, so its work functions are for its lower face and then its upper one, by the heights in its structure.", "The layer's values leave out spin–orbit coupling.", "The free layer keeps the order of spins that it has within the crystal, and no other was tried.", "r²SCAN can give a metal moments that the real one lacks, so the layer's may be false, and so may the bands that it has with them.", "The shortest contact between the crystal's layers is Te–Se.", "The layer was relaxed with about 14 Å of vacuum between its images, keeping its symmetry, and wasn't tested for distortions or unstable vibrations. Its cell is converged to about 0.3% by its stress, with any steps made between relaxations in fixed cells.", "The space group and the ground state are the bulk crystal's, as are the sizes of the errors in the later notes, though their warnings about the method hold for the layer too.", "The remaining notes are on the crystal's structure and ground state.", "Without a U, r²SCAN+rVV10 can turn an insulating sulfide or selenide with moments into a metal, as r²SCAN did GaV₄S₈ in our tests, though most such metals had no gap in HSE06 either.", "r²SCAN+rVV10 can give a metal moments that are too large, or that the real one lacks, and can choose the wrong order.", "r²SCAN's large moments on Mn made several metals' volumes over 5% too large in our tests."], "structure": {"free_layer": {"layer_group_in_its_standard_setting": "p3m1", "cell": {"a": 3.643, "b": 3.643, "gamma": 120.0}, "columns": ["element", "x", "y", "height_Å", "moment_within_its_sphere_μB"], "atoms": [["Mn", 0.0, 0.0, -0.176, 3.38], ["Te", 0.6667, 0.3333, 1.502, -0.2], ["Se", 0.3333, 0.6667, -1.502, -0.13]], "relaxed_in": "r²SCAN+rVV10"}, "bulk_crystal": {"cell": {"a": 3.745, "c": 5.786}, "sites": [["Mn", "1a", 0, 0, 0], ["Te", "1b", "1/3", "2/3", 0.2789], ["Se", "1c", "2/3", "1/3", 0.7785]], "relaxed_in": "r²SCAN+rVV10", "starting_structure": "a calculated one from the Alexandria database"}}, "values": {"exfoliation_energy_meV_per_Å2": 24.5, "exfoliation_energy_meV_per_atom": 99, "layer_band_gap_eV": 0.0, "layer_states_at_fermi_level_per_eV_per_atom": 0.33, "layer_work_function_eV": [5.49, 4.76], "layer_step_in_vacuum_level_eV": 0.72, "layer_magnetic_order": "ferromagnetic", "layer_net_moment_μB_per_formula_unit": 3.08, "layer_thickness_between_outermost_nuclei_Å": 3.0, "layer_strain_when_freed_percent": -2.7, "layer_spacing_in_the_crystal_Å": 5.79, "shortest_contact_between_layers_Å": 3.61}, "ground_state": {"method": "r²SCAN+rVV10", "program": "dft", "energy_above_hull_meV_per_atom": 78, "magnetic_order": "ferromagnetic"}, "run_times": {"this_property": ["r²SCAN+rVV10 single point, 5 runs (3 atoms, 2,700 k-points, spin-polarised): 13 to 46 s each on 16 vCPUs (AMD EPYC), summing to 2.1 min.", "r²SCAN+rVV10 single point, 2 runs (3 atoms, 225 k-points, spin-polarised, cell with vacuum): 14 to 20 s each on 4 vCPUs (AMD EPYC).", "r²SCAN+rVV10 relaxation in a fixed cell, 5 runs (3 atoms, 225 k-points, spin-polarised, cell with vacuum): from 7 s to 12 s (both of those: 4 steps) on 16 vCPUs (AMD EPYC), summing to 43 s.", "r²SCAN+rVV10 single point with band energies (3 atoms, 225 k-points, bands at 138 k-points, spin-polarised, cell with vacuum): 15 s on 16 vCPUs (AMD EPYC).", "Together these used 52 vCPU-minutes."]}}